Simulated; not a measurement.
{"formula": "Y2CoP", "space_group": "P2_1/m", "property": "altermagnetism and spin splitting", "method": {"name": "r²SCAN", "program": "dft", "known_error": "Its classing of a given order agreed with a second analysis for all 137 antiferromagnets in our tests, so it is as sure as the calculated order and structure."}, "notes": ["The remaining notes are on the crystal's structure and ground state.", "r²SCAN puts the magnetic metals Cr, Fe and Co too low in energy beside many of their compounds, so one that has been made can seem unstable, most of all where that element is among its competing phases.", "r²SCAN can give a metal moments that are too large, or that the real one lacks, and can choose the wrong order."], "structure": {"cell": {"a": 5.616, "b": 3.839, "c": 8.201, "beta": 111.3}, "sites": [["Y", "2e", 0.2234, 0.25, 0.4229], ["Y", "2e", 0.2228, 0.25, 0.934], ["Co", "2e", 0.6317, 0.25, 0.7782], ["P", "2e", 0.6494, 0.25, 0.2917]], "relaxed_in": "r²SCAN", "starting_structure": "a calculated one from the Alexandria database"}, "values": {"is_altermagnet": false, "largest_spin_moment_within_a_sphere_μB": 1.41}, "ground_state": {"method": "r²SCAN", "program": "dft", "energy_above_hull_meV_per_atom": 140, "magnetic_order": "antiferromagnetic"}, "notes_on_the_results": {"notes": ["In the calculated order, spins are parallel out to 3.84 Å, and opposed in all of the Co–Co pairs at 4.67 Å and in none at 4.80 Å. The real crystal's pattern can be another.", "It isn't an altermagnet, since a translation takes one spin's atoms to the other's, which makes the two spins' bands the same at every k-point. None of the orders that were searched is one."]}}